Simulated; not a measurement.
{"series": "Interstitial H, in a stack of monoclinic HfO₂(010) between W(110) electrodes, by its depth", "what_changes": "its depth", "about": "These values are gathered from the members' own records, and the series may have further members that aren't given here. A pair of members is compared in the methods that have both. The methods disagree on it if two put it in opposite orders, each by more than any stated margin, and it's otherwise too close to tell if one is within that margin. Signs are counted likewise. A percentage is null where the mean size is within the margin. Agreement between methods doesn't show that they're right.", "quantities": [{"quantity": "the formation energy at the electrode's Fermi level, with atoms from their elements, in eV", "methods_and_checks": ["Plane-wave PAW DFT, with waves that fade out about a cutoff of 510 eV and end at 561, a shifted 2×2×1 k-mesh and 0.2 eV of Gaussian smearing, extrapolated to none. The meta-GGA r²SCAN relaxed all the atoms, and so did the screened hybrid HSE06 for a defect that was put over 3.5 Å into the oxide. The other values, with the meta-GGA LAK's and the GGA PBEsol's, are single points on r²SCAN's structures. Each functional's last run had a search for lower electronic states, and a free spin unless a note says otherwise. A hybrid gives the oxide the widest gap of these, and is the least suited to the metal. Against 10 measured barriers for electrons, in stacks with stoichiometric interfaces, HSE06 was 1.34 eV off on average (42% of their size), mostly too low. That failed our check, as it did no better between like cases than predicting no change. Against 8 measured barriers for electrons, in stacks with oxidised interfaces, HSE06 was 0.80 eV off on average (25% of their size), mostly too low. That failed our check, as it did no better between like cases than predicting no change. A defect's shift of the barrier had the measured sign in 9 of 9 cases in HSE06, as a median over sites, though 7 of those medians were under 0.1 eV. No formation energy or size of a shift was checked. The cell is neutral, so any charge on the defect comes from the electrodes, whose Fermi level sets it. Every value is for this cell's 9.4 × 10¹³ defects per cm², with no correction to a lone defect. Inside the oxide that density favours smaller charges, lowers a positive defect's levels and raises a negative one's. No value has vibrations or temperature."], "members": [{"member": "3.8 Å inside the electrode from interface 1", "HSE06": 0.78, "LAK": 0.97, "r²SCAN": 0.79, "PBEsol": 0.57}, {"member": "2.0 Å from the electrode's outer plane at interface 1", "HSE06": -0.92, "LAK": -0.8, "r²SCAN": -0.88, "PBEsol": -0.93}, {"member": "10.2 Å from the electrode's outer plane at interface 2, in the monoclinic HfO₂", "note": "Its charge state is +1 in HSE06 and −1 in LAK and r²SCAN. In LAK charge +1 is only 0.07 eV higher.", "HSE06": 1.38, "LAK": 1.54, "r²SCAN": 1.41}], "agreement": {"margin": 0.05, "all methods": {"on_each_member's_sign": {"agree": 3, "disagree": 0}, "on_each_pair's_order": {"agree": 3, "disagree": 0}}, "LAK against HSE06": {"on_each_member's_sign": {"agree": 3, "disagree": 0}, "on_each_pair's_order": {"agree": 3, "disagree": 0}, "mean_difference": 0.157, "mean_absolute_difference_as_percent_of_the_mean_size": 15.3, "mean_absolute_difference_in_changes_between_members_as_percent_of_their_mean_size": 3.0}, "r²SCAN against HSE06": {"on_each_member's_sign": {"agree": 3, "disagree": 0}, "on_each_pair's_order": {"agree": 3, "disagree": 0}, "mean_difference": 0.0267, "mean_absolute_difference_as_percent_of_the_mean_size": 2.6, "mean_absolute_difference_in_changes_between_members_as_percent_of_their_mean_size": 1.3}, "PBEsol against HSE06": {"on_each_member's_sign": {"agree": 2, "disagree": 0}, "on_each_pair's_order": {"agree": 1, "disagree": 0}, "mean_difference": -0.11, "mean_absolute_difference_as_percent_of_the_mean_size": 12.9, "mean_absolute_difference_in_changes_between_members_as_percent_of_their_mean_size": 11.8}}}, {"quantity": "the shift of the electron barrier at the nearer interface, in eV", "methods_and_checks": ["Plane-wave PAW DFT, with waves that fade out about a cutoff of 510 eV and end at 561, a shifted 2×2×1 k-mesh and 0.2 eV of Gaussian smearing, extrapolated to none. The meta-GGA r²SCAN relaxed all the atoms, and so did the screened hybrid HSE06 for a defect that was put over 3.5 Å into the oxide. The other values, with the meta-GGA LAK's and the GGA PBEsol's, are single points on r²SCAN's structures. Each functional's last run had a search for lower electronic states, and a free spin unless a note says otherwise. A hybrid gives the oxide the widest gap of these, and is the least suited to the metal. Against 10 measured barriers for electrons, in stacks with stoichiometric interfaces, HSE06 was 1.34 eV off on average (42% of their size), mostly too low. That failed our check, as it did no better between like cases than predicting no change. Against 8 measured barriers for electrons, in stacks with oxidised interfaces, HSE06 was 0.80 eV off on average (25% of their size), mostly too low. That failed our check, as it did no better between like cases than predicting no change. A defect's shift of the barrier had the measured sign in 9 of 9 cases in HSE06, as a median over sites, though 7 of those medians were under 0.1 eV. No formation energy or size of a shift was checked. The cell is neutral, so any charge on the defect comes from the electrodes, whose Fermi level sets it. Every value is for this cell's 9.4 × 10¹³ defects per cm², with no correction to a lone defect. Inside the oxide that density favours smaller charges, lowers a positive defect's levels and raises a negative one's. No value has vibrations or temperature."], "members": [{"member": "3.8 Å inside the electrode from interface 1", "HSE06": -0.02, "LAK": -0.02, "r²SCAN": -0.02, "PBEsol": -0.02}, {"member": "2.0 Å from the electrode's outer plane at interface 1", "HSE06": 0.01, "LAK": 0.03, "r²SCAN": 0.01, "PBEsol": 0.01}], "agreement": {"margin": 0.02, "all methods": {"on_each_member's_sign": {"agree": 0, "disagree": 0, "too_close_to_tell": 2}, "on_each_pair's_order": {"agree": 1, "disagree": 0}}, "LAK against HSE06": {"on_each_member's_sign": {"agree": 0, "disagree": 0, "too_close_to_tell": 2}, "on_each_pair's_order": {"agree": 1, "disagree": 0}, "mean_difference": 0.01, "mean_absolute_difference_as_percent_of_the_mean_size": null, "mean_absolute_difference_in_changes_between_members_as_percent_of_their_mean_size": 66.7}, "r²SCAN against HSE06": {"on_each_member's_sign": {"agree": 0, "disagree": 0, "too_close_to_tell": 2}, "on_each_pair's_order": {"agree": 1, "disagree": 0}, "mean_difference": 0.0, "mean_absolute_difference_as_percent_of_the_mean_size": null, "mean_absolute_difference_in_changes_between_members_as_percent_of_their_mean_size": 0.0}, "PBEsol against HSE06": {"on_each_member's_sign": {"agree": 0, "disagree": 0, "too_close_to_tell": 2}, "on_each_pair's_order": {"agree": 1, "disagree": 0}, "mean_difference": 0.0, "mean_absolute_difference_as_percent_of_the_mean_size": null, "mean_absolute_difference_in_changes_between_members_as_percent_of_their_mean_size": 0.0}}}]}